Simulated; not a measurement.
{"material": "In₀.₂₅Al₀.₇₅N/In₀.₀₆₂₅Al₀.₀₆₂₅Ga₀.₈₇₅N on GaN(0001)", "family": "junctions of wurtzite nitrides and oxides", "design": {"substrate": "GaN", "face": "0001", "first": "In0.25Al0.75N", "second": "In0.0625Al0.0625Ga0.875N"}, "junction": "In₀.₂₅Al₀.₇₅N/In₀.₀₆₂₅Al₀.₀₆₂₅Ga₀.₈₇₅N on GaN(0001)", "substrate": "GaN", "face": "0001", "method": "VASP. Each layer is strained to the substrate's lattice and relaxed in r²SCAN+rVV10. Its band edges are HSE06's, plus the shift that spin–orbit coupling gives the valence edge in r²SCAN. A superlattice of the two, relaxed in r²SCAN, lines them up. An alloy's conduction edge is the centre of its lowest unfolded valley.", "check_against_measurements": {"summary": "Against ten measured wurtzite junctions, all with GaN or ZnO as one side, changes in the barrier for holes were worse than predicting none. That comes from ScAlN on GaN, which missed a second-hand value (Jin et al., 2020, as quoted by Lonergan et al., 2026) by 0.79 eV. Our DFT code gives the same barrier within 0.01, and the cause is unchecked. Scandium was left out of these rules after that was seen. The other nine missed by 0.07 on average, where their measured barriers average only 0.11 and none is over 0.25, so they miss the bar too. Of four barriers for electrons, two came out at about half the measured value, and one at over twice it. Larger barriers are unchecked, and the gaps weren't scored.", "properties": {"barrier for electrons": {"bar": "missed, with only four measured junctions against the six needed, which were 0.18 eV off on barriers that average 0.33", "least_change_taken_as_resolved": "0.35 eV"}, "barrier for holes": {"bar": "missed, with an error in a change of 0.25 eV, or 0.09 without one junction with scandium, where predicting no change has 0.17 and the bar is half of that", "least_change_taken_as_resolved": "0.35 eV"}}, "failed": {"barrier for holes, counting one junction with scandium, which was then left out of the family": "an error in a change of 0.25 eV, against a bar of 0.09 and 0.17 for predicting no change"}}, "limits": "The atoms are at rest and the interfaces abrupt. Each layer is taken as coherent and uniform, whether or not it could be grown so. This method's gaps are mostly too small, by up to about 0.3 eV in cubic III–V compounds, 0.5 in cubic II–VI ones and 0.9 in ZnO, so it can close a narrow gap that is really open. On this polar face the layers' polarisation gives them fields. The barriers are the steps at the interfaces, without those. An alloy's small cell can split its top valence bands without any strain, which lifts its valence edge. The small cell also mixes the valleys, so the conduction edge can lie 0.3 eV above the cell's lowest level, and is then uncertain by about 0.1. The line-up is the mean over two cuts of the alloy's cell, of which the first is shown.", "definition": "A barrier is the step in energy that a carrier meets in passing from the first layer into the second, as the mean of the superlattice's two interfaces. For electrons it is the second layer's conduction edge less the first's, and for holes the first layer's valence edge less the second's.", "barriers_eV": {"HSE06": {"electrons": -0.209, "holes": -0.287}, "HSE06 with spin–orbit coupling": {"electrons": -0.209, "holes": -0.29}}, "alignment_as_calculated": "of type I, with both carriers in the second layer, though its smaller barrier is near enough to zero for the method's error to change the type", "fields_along_0001_in_the_superlattices_layers_MV_per_cm": [1.2, -1.0], "first_layer": {"material": "In0.25Al0.75N", "cell": "one special quasirandom structure of 32 atoms", "unstrained_a_by_Vegards_law_A": 3.212, "mean_strain_in_plane_percent": -0.93, "strain_along_growth_axis_percent": 0.93, "mean_tensile_stress_in_plane_GPa": -3.3, "mean_bond_lengths_A": {"Al–N": 1.905, "In–N": 2.1}, "band_gap_eV": {"HSE06": 3.567, "HSE06 with spin–orbit coupling": 3.569}, "HSE06_valleys_above_conduction_edge_eV": {"Γ": [0.0], "U": [1.8, 1.79, 1.79], "K": [2.21], "M": [2.65, 2.62, 2.6]}, "r2SCAN_splitting_of_top_two_valence_bands_by_strain_and_the_cells_low_symmetry_eV": 0.212, "structure_before_relaxing": {"cell_A": [[6.364, 0.0, 0.0], [-3.182, 5.511, 0.0], [0.0, 0.0, 10.37]], "symbols": ["In", "N", "Al", "N", "Al", "N", "Al", "N", "Al", "N", "In", "N", "Al", "N", "Al", "N", "Al", "N", "Al", "N", "In", "N", "Al", "N", "Al", "N", "Al", "N", "In", "N", "Al", "N"], "positions_A": [[0.0, 1.837, 1.296], [0.0, 1.837, 3.241], [1.591, 0.919, 3.889], [1.591, 0.919, 0.648], [0.0, 1.837, 6.481], [0.0, 1.837, 8.426], [1.591, 0.919, 9.074], [1.591, 0.919, 5.833], [-1.591, 4.593, 1.296], [-1.591, 4.593, 3.241], [0.0, 3.674, 3.889], [0.0, 3.674, 0.648], [-1.591, 4.593, 6.481], [-1.591, 4.593, 8.426], [0.0, 3.674, 9.074], [0.0, 3.674, 5.833], [3.182, 1.837, 1.296], [3.182, 1.837, 3.241], [4.773, 0.919, 3.889], [4.773, 0.919, 0.648], [3.182, 1.837, 6.481], [3.182, 1.837, 8.426], [4.773, 0.919, 9.074], [4.773, 0.919, 5.833], [1.591, 4.593, 1.296], [1.591, 4.593, 3.241], [3.182, 3.674, 3.889], [3.182, 3.674, 0.648], [1.591, 4.593, 6.481], [1.591, 4.593, 8.426], [3.182, 3.674, 9.074], [3.182, 3.674, 5.833]]}, "structure_after_relaxing": {"cell_A": [[6.364, 0.0, 0.0], [-3.182, 5.511, 0.0], [0.0, 0.0, 10.408]], "symbols": ["In", "N", "Al", "N", "Al", "N", "Al", "N", "Al", "N", "In", "N", "Al", "N", "Al", "N", "Al", "N", "Al", "N", "In", "N", "Al", "N", "Al", "N", "Al", "N", "In", "N", "Al", "N"], "positions_A": [[0.014, 1.835, 1.274], [0.015, 1.711, 3.361], [1.579, 0.891, 3.894], [1.717, 0.845, 0.571], [-0.004, 1.798, 6.531], [-0.014, 1.81, 8.501], [1.592, 0.897, 9.108], [1.482, 0.834, 5.826], [-1.594, 4.614, 1.245], [-1.696, 4.683, 3.125], [-0.018, 3.708, 3.943], [-0.018, 3.819, 0.591], [-1.616, 4.593, 6.532], [-1.632, 4.587, 8.469], [-0.03, 3.68, 9.098], [-0.114, 3.601, 6.071], [3.171, 1.817, 1.283], [3.17, 1.826, 3.239], [4.784, 0.911, 3.844], [4.645, 0.863, 0.628], [3.193, 1.857, 6.5], [3.18, 1.849, 8.637], [4.755, 0.915, 9.172], [4.905, 0.982, 5.718], [1.582, 4.607, 1.238], [1.694, 4.664, 3.147], [3.198, 3.702, 3.767], [3.186, 3.665, 0.696], [1.656, 4.598, 6.568], [1.603, 4.586, 8.69], [3.189, 3.671, 9.203], [3.339, 3.761, 5.649]]}}, "second_layer": {"material": "In0.0625Al0.0625Ga0.875N", "cell": "one special quasirandom structure of 32 atoms", "unstrained_a_by_Vegards_law_A": 3.199, "mean_strain_in_plane_percent": -0.53, "strain_along_growth_axis_percent": 0.38, "mean_tensile_stress_in_plane_GPa": -2.3, "mean_bond_lengths_A": {"Al–N": 1.896, "Ga–N": 1.947, "In–N": 2.09}, "band_gap_eV": {"HSE06": 3.071, "HSE06 with spin–orbit coupling": 3.071}, "HSE06_valleys_above_conduction_edge_eV": {"Γ": [0.0], "U": [2.19, 2.18, 2.19], "K": [3.05], "M": [3.22, 3.24, 3.22]}, "r2SCAN_splitting_of_top_two_valence_bands_by_strain_and_the_cells_low_symmetry_eV": 0.009, "structure_before_relaxing": {"cell_A": [[6.364, 0.0, 0.0], [-3.182, 5.511, 0.0], [0.0, 0.0, 10.435]], "symbols": ["In", "N", "Ga", "N", "Ga", "N", "Ga", "N", "Ga", "N", "Al", "N", "Ga", "N", "Ga", "N", "Ga", "N", "Ga", "N", "Ga", "N", "Ga", "N", "Ga", "N", "Ga", "N", "Ga", "N", "Ga", "N"], "positions_A": [[0.0, 1.837, 1.304], [0.0, 1.837, 3.261], [1.591, 0.919, 3.913], [1.591, 0.919, 0.652], [0.0, 1.837, 6.522], [0.0, 1.837, 8.479], [1.591, 0.919, 9.131], [1.591, 0.919, 5.87], [-1.591, 4.593, 1.304], [-1.591, 4.593, 3.261], [0.0, 3.674, 3.913], [0.0, 3.674, 0.652], [-1.591, 4.593, 6.522], [-1.591, 4.593, 8.479], [0.0, 3.674, 9.131], [0.0, 3.674, 5.87], [3.182, 1.837, 1.304], [3.182, 1.837, 3.261], [4.773, 0.919, 3.913], [4.773, 0.919, 0.652], [3.182, 1.837, 6.522], [3.182, 1.837, 8.479], [4.773, 0.919, 9.131], [4.773, 0.919, 5.87], [1.591, 4.593, 1.304], [1.591, 4.593, 3.261], [3.182, 3.674, 3.913], [3.182, 3.674, 0.652], [1.591, 4.593, 6.522], [1.591, 4.593, 8.479], [3.182, 3.674, 9.131], [3.182, 3.674, 5.87]]}, "structure_after_relaxing": {"cell_A": [[6.364, 0.0, 0.0], [-3.182, 5.511, 0.0], [0.0, 0.0, 10.442]], "symbols": ["In", "N", "Ga", "N", "Ga", "N", "Ga", "N", "Ga", "N", "Al", "N", "Ga", "N", "Ga", "N", "Ga", "N", "Ga", "N", "Ga", "N", "Ga", "N", "Ga", "N", "Ga", "N", "Ga", "N", "Ga", "N"], "positions_A": [[0.0, 1.838, 1.337], [0.0, 1.877, 3.454], [1.606, 0.909, 3.955], [1.681, 0.861, 0.594], [0.0, 1.849, 6.514], [0.0, 1.84, 8.482], [1.603, 0.909, 9.1], [1.599, 0.917, 5.901], [-1.579, 4.595, 1.305], [-1.551, 4.573, 3.283], [0.0, 3.689, 3.953], [0.0, 3.78, 0.589], [-1.593, 4.588, 6.518], [-1.6, 4.585, 8.463], [-0.0, 3.69, 9.101], [0.0, 3.689, 5.845], [3.182, 1.826, 1.293], [3.182, 1.832, 3.259], [4.758, 0.909, 3.955], [4.683, 0.861, 0.594], [3.182, 1.848, 6.529], [3.182, 1.85, 8.473], [4.761, 0.909, 9.1], [4.765, 0.917, 5.901], [1.579, 4.595, 1.305], [1.551, 4.573, 3.283], [3.182, 3.674, 3.902], [3.182, 3.676, 0.666], [1.593, 4.588, 6.518], [1.6, 4.585, 8.463], [3.182, 3.676, 9.138], [3.182, 3.676, 5.858]]}}, "superlattice_before_relaxing": {"cell_A": [[6.364, 0.0, 0.0], [-3.182, 5.511, 0.0], [0.0, 0.0, 31.275]], "symbols": ["In", "N", "Al", "N", "Al", "N", "Al", "N", "Al", "N", "In", "N", "Al", "N", "Al", "N", "Al", "N", "Al", "N", "In", "N", "Al", "N", "Al", "N", "Al", "N", "In", "N", "Al", "N", "In", "N", "Al", "N", "Al", "N", "In", "N", "Al", "N", "Al", "N", "Al", "N", "Al", "N", "In", "N", "Ga", "N", "Ga", "N", "Ga", "N", "Ga", "N", "Al", "N", "Ga", "N", "Ga", "N", "Ga", "N", "Ga", "N", "Ga", "N", "Ga", "N", "Ga", "N", "Ga", "N", "Ga", "N", "Ga", "N", "In", "N", "Ga", "N", "Ga", "N", "Al", "N", "Ga", "N", "Ga", "N", "Ga", "N", "Ga", "N"], "positions_A": [[0.014, 1.835, 1.274], [0.015, 1.711, 3.361], [1.579, 0.891, 3.894], [1.717, 0.845, 0.571], [-0.004, 1.798, 6.531], [-0.014, 1.81, 8.501], [1.592, 0.897, 9.108], [1.482, 0.834, 5.826], [-1.594, 4.614, 1.245], [-1.696, 4.683, 3.125], [-0.018, 3.708, 3.943], [-0.018, 3.819, 0.591], [-1.616, 4.593, 6.532], [-1.632, 4.587, 8.469], [-0.03, 3.68, 9.098], [-0.114, 3.601, 6.071], [3.171, 1.817, 1.283], [3.17, 1.826, 3.239], [4.784, 0.911, 3.844], [4.645, 0.863, 0.628], [3.193, 1.857, 6.5], [3.18, 1.849, 8.637], [4.755, 0.915, 9.172], [4.905, 0.982, 5.718], [1.582, 4.607, 1.238], [1.694, 4.664, 3.147], [3.198, 3.702, 3.767], [3.186, 3.665, 0.696], [1.656, 4.598, 6.568], [1.603, 4.586, 8.69], [3.189, 3.671, 9.203], [3.339, 3.761, 5.649], [0.014, 1.835, 11.682], [0.015, 1.711, 13.769], [1.579, 0.891, 14.302], [1.717, 0.845, 10.98], [-1.594, 4.614, 11.653], [-1.696, 4.683, 13.533], [-0.018, 3.708, 14.351], [-0.018, 3.819, 10.999], [3.171, 1.817, 11.691], [3.17, 1.826, 13.647], [4.784, 0.911, 14.252], [4.645, 0.863, 11.036], [1.582, 4.607, 11.646], [1.694, 4.664, 13.555], [3.198, 3.702, 14.175], [3.186, 3.665, 11.104], [0.0, 1.838, 16.949], [-0.0, 1.877, 19.066], [1.606, 0.909, 19.567], [1.681, 0.861, 16.206], [-0.0, 1.849, 22.126], [0.0, 1.84, 24.094], [1.603, 0.909, 24.712], [1.599, 0.917, 21.513], [-1.579, 4.595, 16.917], [-1.551, 4.573, 18.895], [-0.0, 3.689, 19.565], [0.0, 3.78, 16.201], [-1.593, 4.588, 22.13], [-1.6, 4.585, 24.075], [-0.0, 3.69, 24.713], [-0.0, 3.689, 21.457], [3.182, 1.826, 16.905], [3.182, 1.832, 18.871], [4.758, 0.909, 19.567], [4.683, 0.861, 16.206], [3.182, 1.848, 22.141], [3.182, 1.85, 24.085], [4.761, 0.909, 24.712], [4.765, 0.917, 21.513], [1.579, 4.595, 16.917], [1.551, 4.573, 18.895], [3.182, 3.674, 19.515], [3.182, 3.676, 16.278], [1.593, 4.588, 22.13], [1.6, 4.585, 24.075], [3.182, 3.676, 24.75], [3.182, 3.676, 21.47], [0.0, 1.838, 27.391], [-0.0, 1.877, 29.508], [1.606, 0.909, 30.009], [1.681, 0.861, 26.648], [-1.579, 4.595, 27.359], [-1.551, 4.573, 29.337], [-0.0, 3.689, 30.007], [0.0, 3.78, 26.643], [3.182, 1.826, 27.347], [3.182, 1.832, 29.313], [4.758, 0.909, 30.009], [4.683, 0.861, 26.648], [1.579, 4.595, 27.359], [1.551, 4.573, 29.337], [3.182, 3.674, 29.956], [3.182, 3.676, 26.72]]}, "superlattice_after_relaxing": {"cell_A": [[6.364, 0.0, 0.0], [-3.182, 5.511, 0.0], [0.0, 0.0, 31.275]], "symbols": ["In", "N", "Al", "N", "Al", "N", "Al", "N", "Al", "N", "In", "N", "Al", "N", "Al", "N", "Al", "N", "Al", "N", "In", "N", "Al", "N", "Al", "N", "Al", "N", "In", "N", "Al", "N", "In", "N", "Al", "N", "Al", "N", "In", "N", "Al", "N", "Al", "N", "Al", "N", "Al", "N", "In", "N", "Ga", "N", "Ga", "N", "Ga", "N", "Ga", "N", "Al", "N", "Ga", "N", "Ga", "N", "Ga", "N", "Ga", "N", "Ga", "N", "Ga", "N", "Ga", "N", "Ga", "N", "Ga", "N", "Ga", "N", "In", "N", "Ga", "N", "Ga", "N", "Al", "N", "Ga", "N", "Ga", "N", "Ga", "N", "Ga", "N"], "positions_A": [[0.019, 1.857, 1.243], [0.024, 1.72, 3.345], [1.585, 0.9, 3.894], [1.751, 0.866, 0.631], [0.002, 1.801, 6.538], [-0.015, 1.805, 8.505], [1.586, 0.891, 9.121], [1.484, 0.836, 5.827], [-1.578, 4.628, 1.257], [-1.688, 4.686, 3.136], [-0.008, 3.71, 3.948], [0.014, 3.861, 0.611], [-1.61, 4.596, 6.541], [-1.632, 4.583, 8.475], [-0.034, 3.671, 9.11], [-0.11, 3.603, 6.074], [3.189, 1.841, 1.315], [3.185, 1.841, 3.258], [4.8, 0.924, 3.855], [4.639, 0.866, 0.651], [3.196, 1.856, 6.508], [3.175, 1.841, 8.643], [4.754, 0.911, 9.175], [4.912, 0.988, 5.726], [1.602, 4.624, 1.274], [1.711, 4.673, 3.171], [3.211, 3.711, 3.793], [3.192, 3.682, 0.694], [1.655, 4.603, 6.576], [1.597, 4.58, 8.696], [3.187, 3.665, 9.2], [3.343, 3.763, 5.67], [-0.002, 1.816, 11.72], [-0.012, 1.683, 13.828], [1.604, 0.879, 14.271], [1.702, 0.834, 10.995], [-1.613, 4.596, 11.66], [-1.731, 4.657, 13.544], [-0.011, 3.72, 14.307], [-0.028, 3.8, 11.014], [3.166, 1.815, 11.678], [3.164, 1.827, 13.617], [4.733, 0.876, 14.257], [4.639, 0.854, 11.033], [1.583, 4.594, 11.632], [1.703, 4.651, 13.528], [3.167, 3.677, 14.215], [3.181, 3.655, 11.088], [-0.014, 1.753, 16.926], [-0.006, 1.865, 19.05], [1.6, 0.912, 19.561], [1.691, 0.819, 16.149], [-0.002, 1.853, 22.112], [0.001, 1.847, 24.084], [1.6, 0.916, 24.706], [1.598, 0.921, 21.508], [-1.617, 4.579, 16.938], [-1.575, 4.577, 18.908], [-0.006, 3.685, 19.531], [-0.01, 3.749, 16.397], [-1.591, 4.59, 22.116], [-1.595, 4.593, 24.066], [0.001, 3.694, 24.708], [-0.003, 3.689, 21.435], [3.171, 1.813, 16.862], [3.176, 1.832, 18.844], [4.752, 0.913, 19.562], [4.649, 0.818, 16.14], [3.18, 1.848, 22.142], [3.183, 1.853, 24.086], [4.766, 0.916, 24.705], [4.76, 0.921, 21.509], [1.597, 4.579, 16.937], [1.563, 4.578, 18.907], [3.176, 3.667, 19.526], [3.171, 3.66, 16.172], [1.586, 4.589, 22.116], [1.597, 4.593, 24.066], [3.183, 3.686, 24.731], [3.179, 3.673, 21.477], [0.003, 1.85, 27.412], [0.007, 1.896, 29.551], [1.643, 0.915, 29.981], [1.679, 0.874, 26.648], [-1.579, 4.603, 27.345], [-1.551, 4.58, 29.321], [0.01, 3.733, 30.002], [0.005, 3.786, 26.643], [3.187, 1.844, 27.32], [3.192, 1.86, 29.28], [4.738, 0.914, 29.992], [4.694, 0.874, 26.646], [1.588, 4.604, 27.345], [1.568, 4.583, 29.322], [3.19, 3.684, 29.974], [3.186, 3.691, 26.699]]}, "run_times": ["r²SCAN+rVV10 relaxation of a strained layer in VASP, 2 runs (32 atoms): 1,303 to 1,691 s each on 16 vCPUs (AMD EPYC, Intel Xeon).", "r²SCAN and HSE06 levels of a strained layer in VASP, 2 runs (32 atoms): 1,632 to 3,775 s each on 16 vCPUs (AMD EPYC).", "r²SCAN levels of a strained layer, without and with spin–orbit coupling, in VASP, 2 runs (32 atoms): 595 to 1,575 s each on 16 vCPUs (AMD EPYC).", "r²SCAN relaxation of the superlattice in VASP, 2 runs (96 atoms): 1,736 to 2,272 s each on 60 vCPUs (AMD EPYC, Intel Xeon)."]}